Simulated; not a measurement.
{"formula": "MnVF5", "space_group": "C2/c", "property": "shifts of the vibrations at Γ with pressure", "method": {"name": "harmonic modes at Γ, from force constants by displacements in r²SCAN+U, in cells with 2% less and more volume, with the shape and atoms relaxed, in the same magnetic order", "program": "The DFT code, with our own scripts for the modes and their slopes", "known_error": "We haven't tested a magnet's slopes against measurement, but in 14 insulators without moments, half of 62 measured slopes, all under 10 cm⁻¹ per GPa, were met within 0.4."}, "notes": ["A Grüneisen parameter is −d ln ν/d ln V, and a slope is that times the frequency over the bulk modulus, both at zero pressure and 0 K.", "Under 50 cm⁻¹ neither a Grüneisen parameter nor a slope counts as a value, since a small error in the forces can change them much.", "In our tests, two codes' Grüneisen parameters differed by up to 0.15 for lines above 170 cm⁻¹, and mostly by up to 0.4 for those from 90 to 150, and none under 90 was compared. For a line near 90 cm⁻¹ that pressure softens fast, they were −5.9 and −4.4.", "Polar modes are taken at their transverse frequencies.", "The cell's angles change too, so the axes' changes needn't add up to the volume's.", "The remaining notes are on the crystal's structure and ground state.", "In our tests on five chlorides and bromides, the gap in r²SCAN with a U was up to 1.5 eV too narrow. We have tested no fluoride, whose gap may be several eV too narrow.", "r²SCAN+U can choose the wrong magnetic order, or give one to a crystal that really has none."], "caution": "Some of these results are doubtful; see the notes after them.", "values": {"highest_mode_slope_cm-1_per_GPa": 8.4, "highest_mode_gruneisen_parameter": 1.21, "least_gruneisen_parameter_of_modes_from_50_cm-1": null, "modes": [{"frequency_cm-1": 46, "symmetry": "Bg", "allowed_in": "Raman", "gruneisen_parameter": null, "slope_cm-1_per_GPa": null, "kinetic_energy_and_motion": "F 99%"}, {"frequency_cm-1": 59, "symmetry": "Bg", "allowed_in": "Raman", "gruneisen_parameter": -12.5, "slope_cm-1_per_GPa": -8.6, "kinetic_energy_and_motion": "F 99%"}, {"frequency_cm-1": 82, "symmetry": "Bu", "allowed_in": "infrared", "gruneisen_parameter": 2.5, "slope_cm-1_per_GPa": 2.4, "kinetic_energy_and_motion": "F 60%, Mn 25%"}, {"frequency_cm-1": 85, "symmetry": "Ag", "allowed_in": "Raman", "gruneisen_parameter": null, "slope_cm-1_per_GPa": null, "kinetic_energy_and_motion": "F 100%"}, {"frequency_cm-1": 122, "symmetry": "Bu", "allowed_in": "infrared", "gruneisen_parameter": 0.2, "slope_cm-1_per_GPa": 0.3, "kinetic_energy_and_motion": "F 54%, Mn 38%"}, {"frequency_cm-1": 125, "symmetry": "Au", "allowed_in": "infrared", "gruneisen_parameter": -0.7, "slope_cm-1_per_GPa": -0.9, "kinetic_energy_and_motion": "F 89%"}, {"frequency_cm-1": 126, "symmetry": "Bg", "allowed_in": "Raman", "gruneisen_parameter": 3.3, "slope_cm-1_per_GPa": 4.9, "kinetic_energy_and_motion": "F 54%, Mn 46%"}, {"frequency_cm-1": 142, "symmetry": "Ag", "allowed_in": "Raman", "gruneisen_parameter": -1.0, "slope_cm-1_per_GPa": -1.6, "kinetic_energy_and_motion": "F 97%"}, {"frequency_cm-1": 149, "symmetry": "Au", "allowed_in": "infrared", "gruneisen_parameter": 0.0, "slope_cm-1_per_GPa": -0.1, "kinetic_energy_and_motion": "F 74%, Mn 20%"}, {"frequency_cm-1": 163, "symmetry": "Bu", "allowed_in": "infrared", "gruneisen_parameter": -1.1, "slope_cm-1_per_GPa": -2.2, "kinetic_energy_and_motion": "F 95%"}, {"frequency_cm-1": 171, "symmetry": "Ag", "allowed_in": "Raman", "gruneisen_parameter": 2.04, "slope_cm-1_per_GPa": 4.0, "kinetic_energy_and_motion": "Mn 88%"}, {"frequency_cm-1": 173, "symmetry": "Au", "allowed_in": "infrared", "gruneisen_parameter": -0.69, "slope_cm-1_per_GPa": -1.4, "kinetic_energy_and_motion": "F 92%"}, {"frequency_cm-1": 188, "symmetry": "Ag", "allowed_in": "Raman", "gruneisen_parameter": 2.72, "slope_cm-1_per_GPa": 5.9, "kinetic_energy_and_motion": "F 96%"}, {"frequency_cm-1": 203, "symmetry": "Bu", "allowed_in": "infrared", "gruneisen_parameter": 0.82, "slope_cm-1_per_GPa": 1.9, "kinetic_energy_and_motion": "F 89%"}, {"frequency_cm-1": 210, "symmetry": "Au", "allowed_in": "infrared", "gruneisen_parameter": 1.03, "slope_cm-1_per_GPa": 2.5, "kinetic_energy_and_motion": "F 77%, V 18%"}, {"frequency_cm-1": 217, "symmetry": "Bu", "allowed_in": "infrared", "gruneisen_parameter": -0.59, "slope_cm-1_per_GPa": -1.5, "kinetic_energy_and_motion": "F 62%, V 28%"}, {"frequency_cm-1": 219, "symmetry": "Bg", "allowed_in": "Raman", "gruneisen_parameter": 0.67, "slope_cm-1_per_GPa": 1.7, "kinetic_energy_and_motion": "F 78%, Mn 22%"}, {"frequency_cm-1": 230, "symmetry": "Bu", "allowed_in": "infrared", "gruneisen_parameter": 0.2, "slope_cm-1_per_GPa": 0.5, "kinetic_energy_and_motion": "F 66%, Mn 23%"}, {"frequency_cm-1": 231, "symmetry": "Bg", "allowed_in": "Raman", "gruneisen_parameter": 0.68, "slope_cm-1_per_GPa": 1.8, "kinetic_energy_and_motion": "Mn 71%, F 29%"}, {"frequency_cm-1": 245, "symmetry": "Ag", "allowed_in": "Raman", "gruneisen_parameter": 0.29, "slope_cm-1_per_GPa": 0.8, "kinetic_energy_and_motion": "F 98%"}, {"frequency_cm-1": 248, "symmetry": "Bg", "allowed_in": "Raman", "gruneisen_parameter": 0.75, "slope_cm-1_per_GPa": 2.1, "kinetic_energy_and_motion": "F 50%, Mn 50%"}, {"frequency_cm-1": 263, "symmetry": "Au", "allowed_in": "infrared", "gruneisen_parameter": 0.7, "slope_cm-1_per_GPa": 2.1, "kinetic_energy_and_motion": "F 59%, V 39%"}, {"frequency_cm-1": 271, "symmetry": "Bg", "allowed_in": "Raman", "gruneisen_parameter": 0.59, "slope_cm-1_per_GPa": 1.8, "kinetic_energy_and_motion": "F 96%"}, {"frequency_cm-1": 274, "symmetry": "Au", "allowed_in": "infrared", "gruneisen_parameter": 3.0, "slope_cm-1_per_GPa": 9.5, "kinetic_energy_and_motion": "F 52%, Mn 32%, V 16%"}, {"frequency_cm-1": 304, "symmetry": "Bu", "allowed_in": "infrared", "gruneisen_parameter": 0.75, "slope_cm-1_per_GPa": 2.6, "kinetic_energy_and_motion": "F 51%, V 48%"}, {"frequency_cm-1": 315, "symmetry": "Au", "allowed_in": "infrared", "gruneisen_parameter": 0.68, "slope_cm-1_per_GPa": 2.5, "kinetic_energy_and_motion": "F 50%, V 49%"}, {"frequency_cm-1": 317, "symmetry": "Ag", "allowed_in": "Raman", "gruneisen_parameter": 1.91, "slope_cm-1_per_GPa": 7.0, "kinetic_energy_and_motion": "F 98%"}, {"frequency_cm-1": 344, "symmetry": "Bu", "allowed_in": "infrared", "gruneisen_parameter": 1.1, "slope_cm-1_per_GPa": 4.4, "kinetic_energy_and_motion": "V 42%, Mn 38%, F 20%"}, {"frequency_cm-1": 438, "symmetry": "Au", "allowed_in": "infrared", "gruneisen_parameter": 1.39, "slope_cm-1_per_GPa": 7.0, "kinetic_energy_and_motion": "V 64%, F 34%; stretches V–F"}, {"frequency_cm-1": 459, "symmetry": "Ag", "allowed_in": "Raman", "gruneisen_parameter": 1.53, "slope_cm-1_per_GPa": 8.1, "kinetic_energy_and_motion": "F 100%; stretches V–F"}, {"frequency_cm-1": 473, "symmetry": "Bg", "allowed_in": "Raman", "gruneisen_parameter": 1.29, "slope_cm-1_per_GPa": 7.0, "kinetic_energy_and_motion": "F 99%; stretches V–F"}, {"frequency_cm-1": 478, "symmetry": "Bu", "allowed_in": "infrared", "gruneisen_parameter": 1.24, "slope_cm-1_per_GPa": 6.8, "kinetic_energy_and_motion": "F 62%, V 37%; stretches V–F"}, {"frequency_cm-1": 489, "symmetry": "Au", "allowed_in": "infrared", "gruneisen_parameter": 1.2, "slope_cm-1_per_GPa": 6.8, "kinetic_energy_and_motion": "F 54%, V 45%; stretches V–F"}, {"frequency_cm-1": 507, "symmetry": "Bg", "allowed_in": "Raman", "gruneisen_parameter": 1.84, "slope_cm-1_per_GPa": 10.7, "kinetic_energy_and_motion": "F 98%; stretches V–F"}, {"frequency_cm-1": 522, "symmetry": "Bu", "allowed_in": "infrared", "gruneisen_parameter": 2.29, "slope_cm-1_per_GPa": 13.8, "kinetic_energy_and_motion": "F 77%, V 23%; stretches V–F"}, {"frequency_cm-1": 544, "symmetry": "Bu", "allowed_in": "infrared", "gruneisen_parameter": 1.51, "slope_cm-1_per_GPa": 9.5, "kinetic_energy_and_motion": "F 71%, V 28%; stretches V–F"}, {"frequency_cm-1": 584, "symmetry": "Au", "allowed_in": "infrared", "gruneisen_parameter": 1.23, "slope_cm-1_per_GPa": 8.2, "kinetic_energy_and_motion": "F 72%, V 28%; stretches V–F"}, {"frequency_cm-1": 589, "symmetry": "Ag", "allowed_in": "Raman", "gruneisen_parameter": 0.95, "slope_cm-1_per_GPa": 6.5, "kinetic_energy_and_motion": "F 100%; stretches V–F"}, {"frequency_cm-1": 605, "symmetry": "Bg", "allowed_in": "Raman", "gruneisen_parameter": 1.21, "slope_cm-1_per_GPa": 8.4, "kinetic_energy_and_motion": "F 97%; stretches V–F"}], "bulk_modulus_GPa": 87, "percent_change_of_axes_for_1_percent_of_volume": {"a": 0.3, "b": 0.35, "c": 0.36}}, "structure": {"cell": {"a": 8.726, "b": 6.284, "c": 7.536, "beta": 115.94}, "sites": [["Mn", "4e", 0, 0.4613, 0.25], ["V", "4a", 0, 0, 0], ["F", "4e", 0, 0.1075, 0.25], ["F", "8f", 0.0199, 0.2995, 0.9612], ["F", "8f", 0.2404, 0.0318, 0.6297]], "relaxed_in": "r²SCAN+U (U = 1.7 eV on Mn and 1 eV on V)", "starting_structure": "a calculated one from the Alexandria database"}, "ground_state": {"method": "r²SCAN+U", "program": "dft", "energy_above_hull_meV_per_atom": 6, "magnetic_order": "ferromagnetic"}, "notes_on_the_results": {"notes": ["The lines at 46 and 85 cm⁻¹ move too unevenly on the two sides to have a single slope. Squeezing and stretching give Grüneisen parameters of −9.54 and −15.93 at 46 cm⁻¹; 0.44 and −2.45 at 85 cm⁻¹. Any other figure for such a line is the mean of the two sides', and counts as no value.", "A separate calculation of its harmonic spectrum, by frozen waves, found no imaginary mode at its own wavevectors."]}, "run_times": {"this_property": ["r²SCAN+U relaxation in a fixed cell, 9 runs (14 atoms, 245 k-points, spin-polarised): from 23 s (1 step) to 50 s (4 steps) on 16 vCPUs (AMD EPYC), summing to 5.6 min.", "r²SCAN+U finite-difference Γ-point phonons with their ground state, 3 runs (14 atoms, 75 k-points, spin-polarised): 5.2 to 7.3 min each on 16 vCPUs (Intel Xeon), summing to 19 min.", "Together these used 6.5 vCPU-hours."]}}